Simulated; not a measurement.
{"formula": "Bi4Ru6O19", "space_group": "P1", "property": "band gap and magnetic moments under pressure", "method": {"name": "r²SCAN, from cells of slightly less and more volume with the shape and atoms relaxed, at 0 K", "program": "dft", "known_error": "In our tests of r²SCAN on nine mostly stiff crystals without moments, the gap's dE/d ln V was on average 1.0 eV from the measured one and its dE/dP 7 meV per GPa, though a soft crystal's error per GPa can be many times that, and those tests say nothing of a magnet's slopes."}, "notes": ["The slopes leave out spin–orbit coupling, which can change them.", "The remaining notes are on the crystal's structure and ground state.", "The magnetic orders were compared without spin–orbit coupling, which is strong on Ru, and can change which is lowest.", "r²SCAN can choose the wrong magnetic order, or give one to a crystal that really has none."], "caution": "Some of these results are doubtful; see the notes after them.", "structure": {"cell": {"a": 7.716, "b": 7.771, "c": 7.792, "alpha": 109.41, "beta": 109.27, "gamma": 109.14}, "sites": [["Bi", "1a", 0, 0, 0], ["Bi", "1a", 0.0005, 0.2897, 0.6867], ["Bi", "1a", 0.2981, 0.5948, 0.2796], ["Bi", "1a", 0.6106, 0.3103, 0.0102], ["Ru", "1a", 0.1181, 0.9284, 0.4788], ["Ru", "1a", 0.3461, 0.7977, 0.8414], ["Ru", "1a", 0.4798, 0.4294, 0.6225], ["Ru", "1a", 0.4884, 0.1555, 0.3514], ["Ru", "1a", 0.6239, 0.7993, 0.1186], ["Ru", "1a", 0.8455, 0.6615, 0.4906], ["O", "1a", 0.0349, 0.2995, 0.9879], ["O", "1a", 0.0466, 0.6735, 0.726], ["O", "1a", 0.2573, 0.9186, 0.3099], ["O", "1a", 0.2824, 0.236, 0.6694], ["O", "1a", 0.3026, 0.2896, 0.309], ["O", "1a", 0.3101, 0.561, 0.6169], ["O", "1a", 0.311, 0.6295, 0.9872], ["O", "1a", 0.3486, 0.9335, 0.683], ["O", "1a", 0.3551, 0.0467, 0.0436], ["O", "1a", 0.5961, 0.6017, 0.2374], ["O", "1a", 0.6351, 0.0012, 0.3592], ["O", "1a", 0.645, 0.5848, 0.9229], ["O", "1a", 0.6553, 0.2936, 0.655], ["O", "1a", 0.6623, 0.9734, 0.9835], ["O", "1a", 0.6797, 0.6584, 0.6198], ["O", "1a", 0.7138, 0.3573, 0.3437], ["O", "1a", 0.9274, 0.9627, 0.2717], ["O", "1a", 0.9758, 0.618, 0.3089], ["O", "1a", 0.9781, 0.9736, 0.6535]], "relaxed_in": "r²SCAN", "starting_structure": "a calculated one from the Alexandria database"}, "values": {"gap_slope_with_pressure_meV_per_GPa": null, "gap_slope_with_log_volume_eV": null, "log_moment_slope_with_log_volume": 1.57, "hydrostatic_bulk_modulus_GPa": 80.7}, "ground_state": {"method": "r²SCAN", "program": "dft", "energy_above_hull_meV_per_atom": 77, "band_gap_eV": 0.2, "band_gap_with_spin_orbit_eV": 0.15, "magnetic_order": "antiferromagnetic"}, "notes_on_the_results": {"notes": ["With 1% less and more volume (steps of 0.01 in ln V), and the shape and atoms relaxed, in the same magnetic order, the pressure changes by +0.87 and −0.74 GPa, which is a bulk modulus of 80.7 GPa. Each 1% of volume changes a by 0.33%, b by 0.29% and c by 0.36%, and the angles too.", "The r²SCAN gap changes by −27 meV when squeezed and by +15 meV when stretched. Those make no single slope, as the bottom of the conduction bands moves to another k-point when stretched. The squeezed side alone gives a dE/d ln V of 2.67 eV and the stretched side 1.52, and neither counts as a result.", "The least direct gap changes by −7 meV when squeezed and by +7 meV when stretched, so its dE/d ln V is 0.70 eV and its dE/dP is −8.7 meV per GPa.", "The integral of the spin density's size, which is 0.23 μB per atom, changes by −1.56% when squeezed and by +1.57% when stretched, so d ln m/d ln V is 1.57.", "Its elastic constants didn't settle whether the structure is mechanically stable, and these results are for it with its symmetry kept.", "A slope of under 1 eV in the volume is within the method's error, so even its sign is unsure.", "The remaining notes are on the crystal's structure and ground state.", "The crystal's relaxation began in space group I23 with 29 atoms in the primitive cell, and didn't keep that symmetry.", "Against the structure on which the magnetic orders were first compared, the lowest one's relaxation strains the crystal by up to 1.4% and shifts atoms by up to 0.60 Å.", "The ground state's band edges weren't searched for again with spin–orbit coupling, so its gap with that may be too wide.", "Without a U, the gap in r²SCAN of a compound with moments on an open d shell can be several times too narrow."]}, "run_times": {"this_property": ["r²SCAN relaxation in a fixed cell, 11 runs (58 atoms, 60 k-points, spin-polarised): from 9.7 min (5 steps) to 28 min (9 steps) on 16 vCPUs (AMD EPYC), summing to 3.4 h.", "r²SCAN single point with band energies, 3 runs (58 atoms, 60 k-points, bands at 138 k-points, spin-polarised): 6.3 to 8.4 min each on 16 vCPUs (AMD EPYC), summing to 23 min.", "Together these used 60 vCPU-hours."]}}